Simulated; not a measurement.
{"formula": "CuAl6(PO4)4(OH)8·4H2O", "space_group": "P-1", "property": "effective masses", "method": {"name": "r²SCAN without spin–orbit coupling or phonons, as the bare bands' conductivity masses, averaged over each edge's carriers at 300 K", "program": "The DFT code and BoltzTraP2 26.3.1"}, "notes": ["A carrier's mass is the harmonic mean over directions.", "The distance to the next band is the least at one k-point, among the states within 0.1 eV of the edge.", "A density-of-states mass is that of one band with both spins which would hold as many carriers.", "The moments are held in their order, which a real crystal may have lost at 300 K. Another order, even of nearly the same energy, can halve or double a heavy mass.", "Values are capped at 50 mₑ. A heavier mass is only rough, and the interpolation's noise can make it far too light.", "Coordinates of k are in the reciprocal axes of the conventional cell.", "The remaining notes are on the crystal's structure and ground state.", "r²SCAN can choose the wrong magnetic order, or give one to a crystal that really has none."], "caution": "Some of these results are doubtful; see the notes after them.", "values": {"electron_mass_mₑ": "over 50", "electron_masses_by_direction_mₑ": {"at 3° from [1−10]": "over 50", "at 15° from the normal to the ab plane": "over 50", "at 13° from [111]": "over 50"}, "electron_density_of_states_mass_mₑ": 14, "effective_density_of_conduction_states_at_300_K_per_cm3": 1.3e+21, "conduction_bottom_at": "zone-boundary point k = (0.5, 0, 0.5)", "distance_to_the_next_conduction_band_of_its_spin_eV": 3.96, "distance_to_the_conduction_bottom_of_the_other_spin_eV": 3.95, "hole_mass_mₑ": "over 50", "hole_masses_by_direction_mₑ": {"at 7° from c": "over 50", "at 9° from [1−10]": "over 50", "at 22° from [11−1]": "over 50"}, "hole_density_of_states_mass_mₑ": 15, "effective_density_of_valence_states_at_300_K_per_cm3": 1.5e+21, "valence_top_at": "zone-boundary point k = (0.5, 0, 0)", "distance_to_the_next_valence_band_of_its_spin_eV": 0.15, "distance_to_the_valence_top_of_the_other_spin_eV": 0.09}, "structure": {"cell": {"a": 7.402, "b": 7.626, "c": 9.889, "alpha": 68.33, "beta": 69.67, "gamma": 65.17}, "sites": [["Cu", "1a", 0, 0, 0], ["Al", "2i", 0.2449, 0.5018, 0.2429], ["Al", "2i", 0.244, 0.8154, 0.7261], ["Al", "2i", 0.2866, 0.1748, 0.7516], ["H", "2i", 0.0132, 0.6577, 0.0832], ["H", "2i", 0.146, 0.1524, 0.1785], ["H", "2i", 0.1298, 0.9347, 0.2602], ["H", "2i", 0.1747, 0.1642, 0.5438], ["H", "2i", 0.3505, 0.8831, 0.4072], ["H", "2i", 0.3455, 0.8149, 0.9505], ["H", "2i", 0.4056, 0.084, 0.3317], ["H", "2i", 0.4298, 0.3006, 0.429], ["P", "2i", 0.1598, 0.6127, 0.5406], ["P", "2i", 0.3497, 0.3853, 0.9435], ["O", "2i", 0.012, 0.7208, 0.153], ["O", "2i", 0.062, 0.0689, 0.2027], ["O", "2i", 0.0657, 0.3649, 0.3869], ["O", "2i", 0.1983, 0.6561, 0.3703], ["O", "2i", 0.2147, 0.5896, 0.8664], ["O", "2i", 0.2141, 0.7716, 0.5651], ["O", "2i", 0.2348, 0.0752, 0.6279], ["O", "2i", 0.2645, 0.9142, 0.8769], ["O", "2i", 0.2713, 0.3558, 0.1137], ["O", "2i", 0.2993, 0.4027, 0.6045], ["O", "2i", 0.3293, 0.2202, 0.9045], ["O", "2i", 0.4251, 0.9567, 0.3155], ["O", "2i", 0.4238, 0.6322, 0.0982], ["O", "2i", 0.4648, 0.2918, 0.3268]], "relaxed_in": "r²SCAN", "starting_structure": "a calculated one from the Materials Project"}, "ground_state": {"method": "r²SCAN", "program": "dft", "energy_above_hull_meV_per_atom": 0, "magnetic_order": "ferromagnetic", "kind_of_order_is_decided_in_this_method": false}, "notes_on_the_results": {"notes": ["The conduction band comes within 0.02 eV of its bottom at a point near k = (0.4, −0.13, 0.16) too.", "Electrons, whose edge lies at the zone-boundary point k = (0.5, 0, 0.5): 54 mₑ at 3° from [1−10], 210 at 15° from the normal to the ab plane and 2200 at 13° from [111], with a harmonic mean of 130. Their band comes within 0.02 eV of that edge at a point near k = (0.4, −0.13, 0.16), where the gap counts as direct. Their density-of-states mass, that of one band with both spins which would hold as many carriers as all their valleys do, is 14.1 mₑ. At the edge's own wavevector, the next band of its spin lies 5.46 eV higher. Among the states within 0.1 eV of the edge, that vertical distance falls to about 3.96 eV. The other spin's edge lies about 3.95 eV higher.", "The valence band comes within 0.02 eV of its top at a point near k = (0.4, −0.13, 0.16) too.", "Holes, whose edge lies at the zone-boundary point k = (0.5, 0, 0): 170 mₑ at 7° from c, 320 at 9° from [1−10] and 570 at 22° from [11−1], with a harmonic mean of 280. Their band comes within 0.02 eV of that edge at a point near k = (0.4, −0.13, 0.16), where the gap counts as direct. Their density-of-states mass, that of one band with both spins which would hold as many carriers as all their valleys do, is 15.1 mₑ. At the edge's own wavevector, the next band of its spin lies 0.37 eV lower. Among the states within 0.1 eV of the edge, that vertical distance falls to about 0.15 eV. The other spin's edge lies about 0.09 eV lower.", "HSE06 puts the conduction bottom at zone-boundary point k = (0.5, 0, 0), so the electrons' masses may differ from these.", "HSE06 puts the valence top at zone-boundary point k = (0.5, 0.5, 0.5), so the holes' masses may differ from these.", "The gap of these bands, 1.97 eV, is well under HSE06's, 4.19, but HSE06 can overstate the gaps of such compounds, so either may be the nearer.", "The remaining notes are on the crystal's structure and ground state.", "Learned potentials relaxed some other structures of this formula and put them higher, and DFT didn't calculate them, so one may still be lower.", "The magnetic order is undecided, since the lowest states are too close to rank with confidence. The spins lie 7.4 Å or more apart and hardly couple, so they would be paramagnetic at all but the lowest temperatures.", "Without a U, the gap in r²SCAN of a compound with moments on an open d shell can be several times too narrow."], "on_the_method": {"known_error": "We have no test on magnets or on bands as narrow as its electrons' and holes', whose masses depend strongly on the functional, and whose real carriers often hop as small polarons."}}, "run_times": {"this_property": ["r²SCAN single point with band energies, 5 runs (55 atoms, 96 k-points, spin-polarised): from 49 s (bands at 2 k-points) to 2.9 min (bands at 320 k-points) on 16 vCPUs (AMD EPYC), summing to 8.4 min.", "BoltzTraP2, band interpolation and Boltzmann transport (55 atoms, 9 bands, 89 irreducible k-points): 5 s on 4 vCPUs (AMD EPYC).", "Together these used 2.2 vCPU-hours."]}}